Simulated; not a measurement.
{"material": "amorphous SiO₂/largely crystalline HfO₂ with an oxide layer of Ge", "family": "dipole layers between amorphous silica and largely crystalline hafnia", "design": {"dopant": "Ge", "codopant": null, "share": 50}, "added_cations_1e14_per_cm2": {"Ge": 7.26}, "method": "Learned potentials made this structure. NEP89 quenched the two films, and PET-MAD relaxed them, and then, with every mass set to 25 u, melted the middle of the stack at 5000 K, held it at 3200 K for 4.5 ps, cooled it to 1400 K in 9 ps and then to 100 K, and relaxed it. r²SCAN at 500 eV (PAW, Γ point, dipole correction) then relaxed it for up to 12 steps, towards 0.12 eV/Å. Atoms tagged 0 stayed where the potentials put them, and those tagged 2 moved as one body. The undoped stacks' and crystalline oxides' values were calculated beforehand in the DFT code, with the same PAW files. A threshold shift is the vacuum step of a blank, which is the same stack with a layer of HfO₂, less this stack's.", "check_against_measurements": "This method missed its check: for six elements, differences between mean shifts were 0.32 V off, where 0.25 was allowed and predicting no change gives 0.44. That supports a large change's direction, and not its size. The other quantities are unchecked. No measured shift was compared for Ge.", "limits": "There is no silicon channel, gate metal or fixed charge, and the layer was put at the interface by hand. The potentials have no explicit long-range electrostatics. PET-MAD's energies favour large dipoles more than r²SCAN's do, so it probably exaggerates differences between layers. The slab's free faces can set its gap. The melt's height is fixed by an assumed volume for each oxide, which the added thickness mostly repeats.", "note": "This is one small glass. Its step scatters from glass to glass by 0.6 to 1.2 V, depending on the layer, so only the mean of many is a prediction. A state's shares are as the DFT code divides it among the atoms, and another division would give other shares.", "zero_of_the_shifts": "The blank only adds HfO₂ to HfO₂, which should shift nothing, yet its vacuum step lies 0.26 ± 0.05 V from that of the stack with no layer, for an unknown cause. So the zero of these shifts is unsure by about that much, and those from the blank were mostly more negative than the measured ones.", "threshold_shift_of_all_cells_V": {"mean": 0.011, "standard_error": 0.078, "cells": 122, "mean_from_the_stack_with_no_layer": 0.277}, "r2SCAN": {"vacuum_step_hafnia_less_silica_eV": -2.168, "slab_gap_eV": 3.962, "highest_filled_state_shares": {"O": 0.97, "Si": 0.01, "Hf": 0.02, "Ge": 0.01}, "lowest_empty_state_shares": {"O": 0.45, "Si": 0.01, "Hf": 0.43, "Ge": 0.12}, "threshold_shift_V": 0.668, "largest_force_left_eV_per_angstrom": 0.087, "dopants": {"Ge": {"effective_coordination_number": 4.59, "oxygen_bond_angstrom": 1.808, "share_of_its_oxygens_on_Si": 0.2, "share_of_its_oxygens_on_Hf": 0.63}}, "Si_O_Si_bridges": 43, "oxygens_on_one_Si": 10, "O_O_bonds": 0}, "structure_from_the_learned_potentials": {"cell_angstrom": [10.5, 10.5, 29.0], "elements": "O Si O O O O Si O O O Si O O O Si O O Si O Si O Si O O O Si O Si Si O Si Si O O O O Si O O O O O Si O O O O O Si Si Si Si O O O O O O O O Si O O Si Si Si O O Si O Si O O Hf O Hf Hf Hf Hf O Hf O Hf Hf O O Hf O Hf O Hf O Hf O O Hf O O O Hf O Hf O O O O O O O O O O Hf O O O O O O O O O O O Hf Hf Hf O Hf O O Hf O O O O Hf O Hf O Hf O O O O O O O O Ge O Ge O O Ge O Ge Ge O Ge O O O O O O Ge Ge", "tags": "010100001001101001000101011101000010001111011110110101011011111010010011112211221221121212112222111112212221122121222111122212211112121112222121111111111111111111111111", "positions_angstrom": [[2.121, 7.28, 5.149], [9.072, 1.005, 12.512], [10.264, 1.556, 7.884], [8.316, 7.273, 16.721], [2.691, 8.242, 7.639], [8.355, 8.876, 6.704], [4.831, 10.38, 6.033], [0.05, 10.174, 5.923], [5.843, 2.474, 12.324], [6.27, 8.581, 8.272], [0.687, 0.964, 6.66], [4.957, 0.201, 13.074], [1.448, 2.619, 9.908], [10.127, 7.461, 5.52], [3.056, 7.925, 10.749], [0.096, 8.623, 7.936], [5.405, 4.219, 6.299], [5.769, 7.142, 9.21], [1.073, 3.748, 7.489], [0.381, 2.865, 8.643], [3.674, 9.359, 5.454], [8.459, 3.499, 10.535], [3.021, 3.514, 5.626], [9.48, 10.074, 11.867], [0.8, 4.905, 5.165], [2.099, 8.008, 13.432], [6.971, 6.69, 12.834], [3.449, 10.404, 12.527], [0.868, 6.426, 5.733], [4.014, 3.173, 10.604], [1.425, 3.586, 5.914], [3.498, 0.993, 8.256], [4.831, 1.484, 5.559], [4.603, 10.494, 7.625], [7.609, 0.71, 13.14], [6.742, 6.724, 6.542], [9.913, 8.779, 6.474], [4.023, 2.496, 7.858], [3.319, 0.851, 9.789], [0.604, 8.302, 12.988], [2.154, 7.123, 14.772], [8.472, 4.947, 11.304], [6.857, 8.356, 6.786], [4.426, 7.473, 10.02], [3.348, 9.451, 11.21], [9.552, 3.561, 9.32], [7.054, 6.864, 10.128], [1.055, 6.288, 7.352], [5.256, 7.695, 16.523], [7.87, 6.458, 11.47], [1.317, 7.613, 8.242], [9.58, 8.682, 12.728], [0.813, 2.128, 5.511], [10.267, 1.297, 13.576], [2.126, 0.716, 7.403], [4.109, 4.057, 15.784], [0.152, 0.172, 16.211], [6.137, 9.443, 5.79], [6.875, 3.253, 10.094], [1.735, 7.572, 9.816], [6.128, 1.294, 13.37], [8.946, 2.267, 11.494], [4.696, 9.17, 16.755], [5.452, 5.758, 6.912], [5.554, 3.426, 11.071], [3.242, 7.932, 6.121], [4.287, 6.706, 6.306], [6.188, 1.954, 14.831], [4.372, 2.923, 6.314], [5.309, 5.519, 8.519], [2.8, 2.091, 10.678], [9.037, 7.526, 11.728], [6.818, 2.262, 17.875], [7.568, 5.9, 18.459], [2.485, 3.364, 21.83], [4.235, 4.779, 22.316], [4.05, 5.684, 18.563], [9.475, 2.915, 19.748], [4.234, 10.026, 22.329], [5.989, 5.891, 22.035], [5.93, 8.602, 19.749], [9.484, 3.361, 21.834], [0.734, 4.776, 22.316], [2.415, 8.282, 19.778], [6.226, 7.196, 15.326], [2.484, 0.639, 22.033], [9.45, 8.251, 19.814], [4.234, 8.652, 23.801], [0.668, 0.291, 18.418], [7.731, 3.403, 23.788], [4.085, 0.219, 18.057], [1.686, 4.688, 15.663], [9.486, 2.11, 23.418], [2.484, 8.612, 21.846], [4.231, 3.407, 23.786], [0.736, 10.024, 22.329], [0.757, 1.902, 19.923], [9.491, 6.437, 18.798], [4.092, 9.69, 20.151], [9.087, 9.125, 16.201], [2.263, 1.563, 17.937], [7.737, 4.776, 22.319], [0.734, 6.21, 23.846], [9.357, 1.342, 18.43], [4.235, 0.968, 23.846], [5.982, 3.366, 21.832], [5.982, 8.614, 21.846], [10.484, 4.436, 17.799], [7.848, 4.453, 19.948], [0.735, 0.966, 23.848], [0.738, 3.405, 23.786], [4.464, 1.846, 16.829], [2.485, 7.357, 23.425], [4.126, 4.434, 20.225], [7.74, 6.21, 23.849], [9.484, 0.633, 22.038], [5.987, 0.639, 22.035], [0.719, 7.18, 20.274], [2.755, 9.498, 13.684], [5.74, 4.563, 18.271], [0.695, 9.728, 20.207], [9.486, 5.889, 22.031], [9.483, 8.61, 21.844], [4.235, 6.212, 23.845], [6.003, 3.063, 19.684], [7.733, 10.024, 22.331], [5.985, 2.114, 23.416], [7.788, 10.281, 16.969], [2.559, 2.881, 19.739], [7.668, 1.891, 20.12], [2.839, 3.972, 18.043], [2.486, 2.115, 23.415], [2.119, 6.5, 18.421], [2.484, 5.891, 22.03], [0.744, 4.434, 20.171], [2.376, 9.537, 18.2], [6.054, 3.266, 16.231], [7.735, 0.965, 23.851], [9.486, 7.357, 23.425], [0.735, 8.652, 23.801], [5.987, 7.36, 23.427], [7.93, 9.776, 20.005], [7.73, 8.651, 23.802], [7.519, 7.307, 19.962], [5.559, 4.933, 11.638], [5.911, 7.224, 18.005], [5.976, 10.381, 18.742], [6.692, 4.725, 14.558], [4.211, 7.215, 19.854], [0.61, 5.772, 19.004], [2.774, 7.212, 12.17], [7.754, 6.042, 15.468], [9.479, 5.657, 14.982], [4.029, 6.539, 16.568], [3.128, 5.686, 15.216], [2.077, 2.037, 15.252], [5.742, 5.516, 13.275], [2.972, 2.825, 16.571], [4.109, 5.7, 13.764], [10.433, 4.565, 15.998], [7.647, 4.746, 16.745], [9.902, 2.935, 15.683], [4.318, 1.881, 19.605], [8.932, 8.826, 14.22], [2.71, 1.346, 12.137], [10.033, 9.039, 18.05], [7.628, 0.672, 18.552], [0.382, 1.576, 15.168]]}, "structure_after_r2SCAN": {"cell_angstrom": [10.5, 10.5, 29.0], "elements": "O Si O O O O Si O O O Si O O O Si O O Si O Si O Si O O O Si O Si Si O Si Si O O O O Si O O O O O Si O O O O O Si Si Si Si O O O O O O O O Si O O Si Si Si O O Si O Si O O Hf O Hf Hf Hf Hf O Hf O Hf Hf O O Hf O Hf O Hf O Hf O O Hf O O O Hf O Hf O O O O O O O O O O Hf O O O O O O O O O O O Hf Hf Hf O Hf O O Hf O O O O Hf O Hf O Hf O O O O O O O O Ge O Ge O O Ge O Ge Ge O Ge O O O O O O Ge Ge", "tags": "010100001001101001000101011101000010001111011110110101011011111010010011112211221221121212112222111112212221122121222111122212211112121112222121111111111111111111111111", "positions_angstrom": [[2.121, 7.28, 5.149], [8.868, 0.933, 12.45], [10.264, 1.556, 7.884], [7.839, 7.199, 16.646], [2.691, 8.242, 7.639], [8.355, 8.876, 6.704], [4.831, 10.38, 6.033], [0.05, 10.174, 5.923], [5.736, 2.573, 12.379], [6.27, 8.581, 8.272], [0.687, 0.964, 6.66], [4.837, 0.209, 12.973], [1.404, 2.608, 9.91], [10.127, 7.461, 5.52], [2.996, 7.914, 10.732], [0.096, 8.623, 7.936], [5.405, 4.219, 6.299], [5.733, 7.149, 9.216], [1.073, 3.748, 7.489], [0.381, 2.865, 8.643], [3.674, 9.359, 5.454], [8.382, 3.452, 10.5], [3.021, 3.514, 5.626], [9.157, 9.98, 11.798], [0.8, 4.905, 5.165], [1.936, 8.029, 13.374], [6.782, 6.564, 12.907], [3.316, 10.388, 12.504], [0.868, 6.426, 5.733], [3.935, 3.146, 10.608], [1.425, 3.586, 5.914], [3.498, 0.993, 8.256], [4.831, 1.484, 5.559], [4.603, 10.494, 7.625], [7.442, 0.766, 13.184], [6.742, 6.724, 6.542], [9.913, 8.779, 6.474], [4.023, 2.496, 7.858], [3.312, 0.848, 9.789], [0.475, 8.444, 12.905], [1.909, 7.078, 14.666], [8.336, 4.869, 11.32], [6.857, 8.356, 6.786], [4.378, 7.494, 10.009], [3.213, 9.449, 11.185], [9.517, 3.546, 9.322], [6.973, 6.872, 10.196], [1.055, 6.288, 7.352], [4.748, 7.588, 16.473], [7.718, 6.365, 11.544], [1.317, 7.613, 8.242], [9.4, 8.646, 12.723], [0.813, 2.128, 5.511], [10.09, 1.147, 13.502], [2.126, 0.716, 7.403], [3.666, 3.94, 15.728], [-0.351, 0.145, 16.231], [6.137, 9.443, 5.79], [6.787, 3.207, 10.073], [1.692, 7.533, 9.811], [5.949, 1.321, 13.362], [8.826, 2.189, 11.431], [4.147, 9.044, 16.742], [5.452, 5.758, 6.912], [5.472, 3.422, 11.04], [3.242, 7.932, 6.121], [4.287, 6.706, 6.306], [5.864, 1.859, 14.869], [4.372, 2.923, 6.314], [5.309, 5.519, 8.519], [2.736, 2.062, 10.677], [8.917, 7.376, 11.857], [6.329, 2.18, 17.882], [7.006, 5.788, 18.45], [1.903, 3.244, 21.796], [3.654, 4.658, 22.282], [3.511, 5.597, 18.51], [8.88, 2.771, 19.764], [3.653, 9.905, 22.295], [5.408, 5.77, 22.002], [5.371, 8.495, 19.704], [8.902, 3.24, 21.8], [0.153, 4.656, 22.282], [1.853, 8.175, 19.745], [5.729, 7.101, 15.283], [1.903, 0.518, 21.999], [8.897, 8.138, 19.774], [3.652, 8.531, 23.767], [0.132, 0.213, 18.395], [7.15, 3.283, 23.754], [3.536, 0.109, 18.011], [1.259, 4.633, 15.465], [8.904, 1.989, 23.384], [1.903, 8.492, 21.812], [3.65, 3.286, 23.753], [0.154, 9.904, 22.295], [0.199, 1.809, 19.891], [8.922, 6.307, 18.783], [3.53, 9.584, 20.124], [8.605, 9.055, 16.183], [1.739, 1.48, 17.916], [7.155, 4.656, 22.285], [0.153, 6.09, 23.813], [8.794, 1.215, 18.448], [3.654, 0.847, 23.812], [5.401, 3.246, 21.798], [5.401, 8.493, 21.812], [10.071, 4.424, 17.651], [7.289, 4.329, 19.936], [0.154, 0.846, 23.814], [0.156, 3.284, 23.752], [4.0, 1.751, 16.836], [1.904, 7.237, 23.391], [3.533, 4.346, 20.187], [7.159, 6.09, 23.815], [8.903, 0.513, 22.004], [5.406, 0.518, 22.001], [0.158, 7.065, 20.235], [2.668, 9.474, 13.682], [5.211, 4.462, 18.261], [0.122, 9.617, 20.183], [8.905, 5.768, 21.997], [8.902, 8.489, 21.81], [3.654, 6.091, 23.811], [5.443, 2.94, 19.661], [7.152, 9.903, 22.297], [5.404, 1.994, 23.382], [7.258, 10.168, 16.946], [1.998, 2.798, 19.686], [7.087, 1.764, 20.144], [2.334, 3.882, 17.972], [1.904, 1.994, 23.381], [1.593, 6.42, 18.403], [1.902, 5.77, 21.997], [0.166, 4.332, 20.112], [1.821, 9.452, 18.186], [5.604, 3.194, 16.212], [7.154, 0.845, 23.817], [8.905, 7.236, 23.391], [0.154, 8.531, 23.767], [5.405, 7.239, 23.393], [7.368, 9.665, 19.969], [7.149, 8.53, 23.768], [6.957, 7.206, 19.944], [5.426, 4.956, 11.538], [5.398, 7.137, 17.962], [5.414, 10.289, 18.72], [6.265, 4.631, 14.549], [3.673, 7.125, 19.806], [0.064, 5.673, 18.933], [2.678, 7.226, 12.158], [7.31, 5.95, 15.428], [9.013, 5.575, 14.908], [3.564, 6.389, 16.518], [2.758, 5.556, 15.081], [1.667, 1.927, 15.244], [5.427, 5.451, 13.212], [2.532, 2.735, 16.54], [3.757, 5.458, 13.629], [10.035, 4.512, 15.869], [7.167, 4.669, 16.739], [9.491, 2.874, 15.57], [3.753, 1.786, 19.593], [8.735, 8.789, 14.202], [2.578, 1.325, 12.126], [9.518, 8.931, 18.017], [7.071, 0.555, 18.519], [-0.024, 1.494, 15.138]]}, "run_times": ["melt and quench of 2 cells with the learned potential PET-MAD, 64 runs (168 atoms): 2,081 to 5,471 s each on 4 vCPUs (AMD EPYC, Intel Xeon).", "r²SCAN relaxation, 127 runs (168 atoms): 105 to 749 s each on 16 vCPUs (AMD EPYC, Intel Xeon).", "HSE06 single point, 4 runs (168 atoms): 431 to 1,491 s each on 16 vCPUs (AMD EPYC, Intel Xeon)."]}